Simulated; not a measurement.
{"formula": "MgCd4Te5", "space_group": "I-4m2", "property": "point defect", "of": {"defect": "interstitial Cd"}, "method": {"name": "r²SCAN+rVV10 supercell at one k-point, searched from several starting structures in PBEsol, corrected for its size, and set against HSE06's band edges", "program": "VASP 6.6.1, with our DFT code for the band edges and the permittivity, and pydefect 0.10.1 for the correction", "known_error": "This sort of defect wasn't checked systematically, but donors' levels deeper than 0.1 eV were 0.4 eV from measured ones on average, and anion vacancies' 0.6 eV; formation energies were 0.5 eV off for Schottky and Frenkel pairs, nearly all in halides, and a like calculation of neutral oxygen vacancies was 0.8 eV off."}, "notes": ["Charges from +2 to 0 were calculated, in a supercell of 50 atoms whose images lie 10.3 Å apart. There, at one mean-value k-point, away from Γ, VASP relaxed seven defect structures with PBEsol, and then, with r²SCAN+rVV10, the best at each charge that the defect held. A relaxation stops, often at its first step in the second functional, once it is predicted to gain under 4 meV more in the first or 8 meV in the second, and that gain is counted. One that runs out of steps may have up to 50 meV left. The size correction (after Kumagai and Oba) uses a static permittivity of 9.6 to 9.7 by axis.", "The remaining notes are on the crystal's structure and ground state.", "The gap in r²SCAN+rVV10 is typically 20 to 30% too narrow, by our tests.", "With spin–orbit coupling a gap in r²SCAN+rVV10 is usually too narrow, so it needn't be nearer the real one than the gap without."], "caution": "Some of these results are doubtful; see the notes after them.", "values": {"host_band_gap_eV": 1.86, "stable_charges": [2, 1, 0], "further_charges_may_be_stable": true, "transition_levels": [{"charges": "+2/+1", "above_valence_band_eV": 1.44, "below_conduction_band_eV": 0.42}, {"charges": "+1/0", "above_valence_band_eV": 1.61, "below_conduction_band_eV": 0.25}], "formation_energy_with_fermi_level_at_valence_band_top_eV": {"+2": -0.67, "+1": 0.77, "0": 2.38}, "formation_energy_with_fermi_level_in_mid_gap_eV": 1.19, "growth_for_these_energies": {"favours_the_defect": "most", "chemical_potentials_from_elements_at_0_K_eV": {"Cd": 0.0}, "in_equilibrium_with": ["elemental Cd"]}, "opposite_growth": {"chemical_potentials_from_elements_at_0_K_eV": {"Cd": -0.94}, "in_equilibrium_with": ["solid CdTe from the Materials Project", "solid MgTe from the Materials Project", "solid MgTe₂ from the Materials Project"], "adds_to_formation_energy_eV": 0.95}, "unpaired_electrons": {"+2": 0, "+1": 1, "0": 0}, "capture_of_a_carrier": {"charge_before": 1, "captures": "hole", "zero_phonon_line_eV": 1.44, "relaxation_energy_eV": 0.29, "mean_phonon_energy_meV": 19, "huang_rhys_factor": 15.2, "classical_barrier_to_nonradiative_capture_eV": 1.15, "emission_peak_if_radiative_eV": 1.15, "emission_width_at_300_K_eV": 0.29}}, "structure": {"cell": {"a": 4.602, "c": 32.477}, "sites": [["Mg", "2a", 0, 0, 0], ["Cd", "4e", 0, 0, 0.1997], ["Cd", "4e", 0, 0, 0.4009], ["Te", "2c", 0, 0.5, 0.25], ["Te", "4f", 0, 0.5, 0.0484], ["Te", "4f", 0, 0.5, 0.6494]], "relaxed_in": "r²SCAN+rVV10", "starting_structure": "a calculated one, made by putting other elements into a structure from the Materials Project or the Crystallography Open Database and relaxing it with the learned potential PET-OMat"}, "ground_state": {"method": "r²SCAN+rVV10", "program": "our DFT code", "energy_above_hull_meV_per_atom": 1, "magnetic_order": "none"}, "notes_on_the_results": {"notes": ["Aligned by the mean electrostatic potential, HSE06's valence-band top lies 0.23 eV below r²SCAN+rVV10's, and its conduction-band bottom 0.16 eV above r²SCAN+rVV10's, whose gap is 1.47 eV with the supercell's settings. These values leave out spin–orbit coupling, which narrows the ground state's gap by 0.25 eV. Unless it is said below, a deep level stays put while those edges move, so its depth changes by that edge's shift.", "At a charge of +2, it has 4 Te at 2.84 Å, 4 Mg at 3.33 to 3.36 Å and 2 Cd at 3.35 to 3.38 Å. At a charge of +1, with one unpaired electron and 32% of the atoms' spin on one Cd, it has 4 Te at 2.93 Å, 4 Mg at 3.27 to 3.30 Å and 2 Cd at 3.30 Å. At a charge of 0, it has 4 Te at 3.04 Å, 4 Mg at 3.17 to 3.22 Å and 2 Cd at 3.21 Å.", "These energies put the crystal 1 meV per atom above its competing phases of other formulas, which is within the functional's error, so it is taken as level with them, which narrows the chemical potentials' range or fixes them.", "At a charge of +1 the defect can capture a hole from the valence-band top, which frees 1.44 eV. The atoms then move, by 3.1 amu^½ Å in mass-weighted distance, and give 0.29 eV to phonons, so the emission peaks at 1.15 eV. Of that relaxation, 0.08 eV is the correction for the cell's size, mostly for the ions' polarisation beyond it. The motion and its forces are only those within the cell. By the forces that set off that motion, the phonons' mean energy is 19 meV, and so the Huang–Rhys factor is 15. That makes the band 0.17 eV wide at half its height in the cold, and 0.29 eV at 300 K. The two states' parabolas cross 1.2 eV up, which is the classical barrier to capture without light. Any error in HSE06's gap passes into these energies. Stiff modes rule the phonons' mean energy, so the Huang–Rhys factor is a lower bound. In our tests in GaN, this method's emission peaks were 0.15 to 0.9 eV too low.", "No run was made at a negative charge, since the search stops where PBEsol shows no level of the defect's own for more electrons, so such a state isn't ruled out.", "With the Fermi level less than 0.33 eV above the valence-band top its energy is below zero, so it would form until it had pushed the Fermi level back.", "The charge +1 is stable by only 0.09 eV, which is within this method's error, so it may not be stable at all. Each charge's spin was chosen at a k-point that splits degenerate levels, and in PBEsol unless another came close there, so a higher one may be the true one. Only its likeliest places were calculated, so a lower one may have been missed. Only the nearest neighbours are listed, so longer bonds may be left out."]}, "run_times": {"this_property": ["Our DFT code, r²SCAN single point, 2 runs (10 atoms): 7 s (25 k-points) and 15 s (128 k-points) on 4 vCPUs (Intel Xeon Platinum 8488C).", "Our DFT code, r²SCAN single point with band energies, 3 runs (10 atoms): from 10 s (25 k-points, bands at 3 k-points) to 24 s (25 k-points, bands at 49 k-points) on 4 vCPUs, summing to 45 s.", "Our DFT code, HSE06 single point (10 atoms, 25 k-points): 37 s on 16 vCPUs (AMD EPYC).", "Our DFT code, r²SCAN DFPT Γ-point phonons, permittivity and Born charges with their ground state (10 atoms, 49 k-points, 200-point k-mesh for the density and further k-points of its own for the field's response): 3.2 min on 4 vCPUs (AMD EPYC 9R45).", "pydefect, finite-size charge corrections, 9 runs: 2 to 4 s each on 4 vCPUs (Intel Xeon), summing to 21 s.", "Its runs, timed or not, include those on the perfect crystal, and any on an element, but not those behind its hull of competing phases."]}}